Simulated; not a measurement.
{"material": "amorphous SiZrO₄ on monolayer WSe₂", "family": "amorphous insulators on monolayer channels", "design": {"channel": "WSe2", "host": "Si", "guest": "Zr", "share": 0.5, "nitrogen": 0}, "what": "one periodic stack of amorphous SiZrO₄ and monolayer WSe₂, with two interfaces", "formula": "W12Zr21H8O88Se24Si21", "method": "A stack is periodic, with one perfect trigonal prismatic sheet of 12 formula units between the two faces of a film of the insulator. The film was melted and quenched alone by the learned potential PET-MAD, with every mass set to 25 u, and four hydrogens on each face, which extra anions balance (two H₂O in an oxide). Restraints kept it within 21 Å, the anions apart, and each hydrogen on an anion near its face. That potential, with D3's dispersion, laid the sheet on the film and set the stack's height. Then r²SCAN+rVV10 relaxed its atoms for up to about eight steps at Γ, and r²SCAN at one other k-point lined up the sheet and the film's middle by the potentials at their atoms. The insulator's edges are medians over 6 cells of the glass alone, which PET-MAD quenched and r²SCAN relaxed. They are from PBE0 with 1/ε∞ of exact exchange, in one snapshot of PET-MAD's zero-point and 300 K vibrations. The sheet is cut from the 2H crystal, as r²SCAN+rVV10 relaxes that. Its edges are the free sheet's in HSE06, each moved as spin–orbit coupling moves r²SCAN's. The code is our DFT code, but for the crystal, the spin–orbit shifts and the glass's ε∞, which are VASP's.", "check_against_measurements": {"summary": "This method failed its check, against 20 barriers for holes by photoemission on MoS₂ and WS₂ of one or more layers. A change of insulator was 1.31 eV off (root mean square), where 0.5 was allowed and predicting no change gives 1.28. The values were 1.0 eV off, and the worst, one each of TiO₂ and ZnO, 2.5 eV. Three changes of channel on silica were 0.95 eV off, against 0.57. Six conduction edges by internal photoemission were from 0.4 eV too low to 1.4 eV too high. These figures are from before hydrogen was tethered to the anions in the melt. The channel's gap, which the barrier for electrons subtracts, is unchecked, as are the density, the permittivity and the bonds.", "properties": {}}, "caveats": ["The barriers rest on the dipoles of the film's faces, which the potential and the assumed amount of hydrogen set, and the standard errors leave that out. The potential feels no long-range field, and nothing keeps a film unpolarised. So a stack's barriers are for the film's middle, between faces whose own can differ by 2 eV. An insulator that is grown on a sheet may meet it quite differently, and its screening of the sheet's gap isn't included.", "A stack has a gap if r²SCAN gives it over 0.3 eV at its one k-point. The others are averaged in, and the mean is unsound if they are the majority.", "By our own rule, a cell is partly crystallised if its cations' strongest Bragg peak is over half a perfect crystal's. Glassy ones have 0.15 to 0.4 of it, and some lie between.", "The hybrid's gaps of these glasses can miss those of real films by about 2 eV either way. Silica's is 9.9 eV against a measured 8.9 (Afanas'ev and Stesmans, 2000).", "The quick quench leaves defects in some films, such as molecules of water, or silicon with under four anions."], "against_photoemission": "This very pair wasn't compared. In the check's SiO₂ on multilayer WSe₂, the insulator's conduction edge over the channel's valence edge is 0.41 eV below one group's measured value. This design may miss by another amount.", "this_stack": {"electron_barrier_ev": 1.109, "hole_barrier_ev": 4.435, "r2scan_gap_at_one_k_point_ev": 2.066}, "mean_of_all_stacks": {"electron_barrier_ev": 1.36, "hole_barrier_ev": 4.186, "percent_with_a_gap": 100.0}, "partly_crystallised": false, "strongest_bragg_peak_of_the_cations": 0.176, "closest_pair_across_without_hydrogen": {"atoms": "Se–O", "angstrom": 3.08}, "hydrogens_on_no_anion": 0, "oxygens_with_two_or_more_hydrogens": 1, "silicons_with_under_four_anions": 0, "quench_ps": 13.8, "structure_from_learned_potential": {"lattice_angstrom": [[11.424, 0.0, 0.0], [-5.712, 9.894, 0.0], [0.0, 0.0, 27.661]], "sites_fractional": [["W", 0.1633, 0.6735, 0.051], ["Se", 0.8294, 0.3391, 0.9907], ["Se", 0.8293, 0.3408, 0.1113], ["W", 0.3296, 0.0069, 0.0512], ["Se", 0.9969, 0.675, 0.991], ["Se", 0.9962, 0.673, 0.1112], ["W", 0.1624, 0.1737, 0.0517], ["Se", 0.8283, 0.8416, 0.9927], ["Se", 0.8289, 0.84, 0.1121], ["W", 0.329, 0.507, 0.0511], ["Se", 0.9954, 0.1725, 0.9916], ["Se", 0.9966, 0.1748, 0.1122], ["W", 0.496, 0.8404, 0.0514], ["Se", 0.1626, 0.5064, 0.9906], ["Se", 0.1628, 0.5071, 0.1114], ["W", 0.4963, 0.3403, 0.0509], ["Se", 0.1622, 0.0069, 0.9916], ["Se", 0.1631, 0.0071, 0.1117], ["W", 0.662, 0.674, 0.0514], ["Se", 0.3288, 0.3396, 0.9911], ["Se", 0.3303, 0.3409, 0.1113], ["W", 0.8287, 0.0076, 0.0524], ["Se", 0.496, 0.6739, 0.991], ["Se", 0.4952, 0.6733, 0.1116], ["W", 0.6627, 0.1733, 0.0513], ["Se", 0.3301, 0.8407, 0.9908], ["Se", 0.329, 0.8401, 0.1114], ["W", 0.8304, 0.5069, 0.0505], ["Se", 0.4961, 0.1732, 0.991], ["Se", 0.4962, 0.1742, 0.1113], ["W", 0.9959, 0.8407, 0.0517], ["Se", 0.6628, 0.5074, 0.9908], ["Se", 0.6645, 0.5077, 0.1101], ["W", 0.996, 0.3402, 0.0513], ["Se", 0.6633, 0.0069, 0.9913], ["Se", 0.6616, 0.0073, 0.1121], ["O", 0.8576, 0.0765, 0.3683], ["Si", 0.0196, 0.9442, 0.8516], ["Zr", 0.8585, 0.2274, 0.4061], ["O", 0.8284, 0.1057, 0.7415], ["Zr", 0.2985, 0.0459, 0.4937], ["Si", 0.5613, 0.6441, 0.5364], ["Si", 0.8335, 0.884, 0.5617], ["Zr", 0.3214, 0.0342, 0.8259], ["Si", 0.1459, 0.3033, 0.3331], ["Zr", 0.2453, 0.7041, 0.7704], ["O", 0.9113, 0.3773, 0.5534], ["O", 0.4171, 0.6344, 0.5468], ["O", 0.2432, 0.4121, 0.4549], ["O", 0.3511, 0.0229, 0.3195], ["O", 0.1921, 0.952, 0.559], ["O", 0.0365, 0.2763, 0.2915], ["O", 0.8868, 0.7753, 0.5768], ["O", 0.1476, 0.1424, 0.6088], ["Zr", 0.8363, 0.193, 0.5839], ["O", 0.8686, 0.182, 0.6573], ["O", 0.3986, 0.8527, 0.7183], ["O", 0.3161, 0.9642, 0.6541], ["O", 0.8125, 0.5595, 0.7545], ["O", 0.0013, 0.409, 0.4514], ["Si", 0.7881, 0.194, 0.7044], ["O", 0.6144, 0.4902, 0.3745], ["O", 0.6481, 0.8686, 0.6884], ["O", 0.581, 0.6049, 0.2736], ["O", 0.9269, 0.8557, 0.412], ["O", 0.9161, 0.5842, 0.383], ["O", 0.8472, 0.3104, 0.3403], ["O", 0.1495, 0.8353, 0.3701], ["O", 0.5906, 0.32, 0.7242], ["O", 0.1164, 0.7581, 0.7301], ["Si", 0.5878, 0.3542, 0.2584], ["Si", 0.399, 0.7323, 0.4041], ["Si", 0.911, 0.3042, 0.2862], ["O", 0.4847, 0.5029, 0.6615], ["O", 0.1891, 0.5872, 0.7031], ["O", 0.2186, 0.7013, 0.5487], ["O", 0.4337, 0.2495, 0.4638], ["O", 0.6631, 0.3429, 0.5194], ["Zr", 0.9331, 0.7595, 0.7477], ["O", 0.7308, 0.4532, 0.2833], ["Si", 0.3089, 0.9319, 0.3696], ["Zr", 0.3114, 0.4958, 0.6869], ["O", 0.1801, 0.1451, 0.4876], ["O", 0.5738, 0.2174, 0.3594], ["O", 0.0333, 0.7035, 0.6209], ["O", 0.3351, 0.191, 0.6792], ["O", 0.8319, 0.3428, 0.7257], ["O", 0.6852, 0.804, 0.5321], ["O", 0.6101, 0.587, 0.5796], ["Si", 0.5979, 0.5028, 0.6281], ["O", 0.4658, 0.6617, 0.3728], ["Zr", 0.0133, 0.7482, 0.4215], ["O", 0.2956, 0.4162, 0.3208], ["O", 0.3384, 0.6997, 0.6281], ["Zr", 0.2188, 0.7541, 0.6665], ["O", 0.2816, 0.8492, 0.8184], ["Zr", 0.4662, 0.1203, 0.7131], ["O", 0.4631, 0.3104, 0.2999], ["O", 0.1575, 0.8533, 0.4755], ["O", 0.425, 0.6527, 0.7344], ["Si", 0.1798, 0.2881, 0.5884], ["O", 0.6604, 0.1882, 0.5907], ["O", 0.973, 0.1495, 0.4534], ["O", 0.2859, 0.1156, 0.7634], ["Si", 0.8958, 0.715, 0.6306], ["O", 0.5593, 0.1956, 0.261], ["O", 0.773, 0.0769, 0.5266], ["O", 0.5547, 0.396, 0.207], ["O", 0.9397, 0.6294, 0.4926], ["O", 0.1408, 0.1656, 0.3519], ["Si", 0.2249, 0.1796, 0.7221], ["O", 0.8379, 0.9687, 0.6083], ["Si", 0.5871, 0.2651, 0.5691], ["O", 0.5849, 0.8696, 0.7806], ["Zr", 0.8575, 0.4301, 0.4952], ["O", 0.3182, 0.3474, 0.5568], ["Zr", 0.291, 0.0956, 0.6138], ["O", 0.2538, 0.3336, 0.7287], ["Zr", 0.8606, 0.9757, 0.6888], ["O", 0.7047, 0.3318, 0.8076], ["O", 0.1623, 0.5439, 0.8109], ["O", 0.9445, 0.0271, 0.8387], ["O", 0.7543, 0.3465, 0.4274], ["O", 0.3894, 0.8488, 0.3727], ["O", 0.4781, 0.0448, 0.4894], ["O", 0.0506, 0.2348, 0.5476], ["O", 0.538, 0.5516, 0.4895], ["O", 0.0171, 0.8442, 0.8091], ["O", 0.4246, 0.1621, 0.5573], ["O", 0.9217, 0.8385, 0.895], ["O", 0.5056, 0.0895, 0.7807], ["O", 0.4791, 0.8821, 0.5584], ["Si", 0.0338, 0.1272, 0.5042], ["O", 0.7587, 0.5779, 0.6446], ["Si", 0.1503, 0.4579, 0.4271], ["O", 0.9244, 0.8209, 0.6735], ["Zr", 0.9917, 0.0451, 0.3956], ["Si", 0.5251, 0.8163, 0.7268], ["Zr", 0.7719, 0.9923, 0.8045], ["O", 0.629, 0.1175, 0.6917], ["O", 0.6912, 0.8235, 0.8618], ["O", 0.833, 0.8697, 0.7524], ["Si", 0.4748, 0.172, 0.3126], ["O", 0.5666, 0.352, 0.6116], ["Zr", 0.3702, 0.3728, 0.4886], ["O", 0.7967, 0.1822, 0.2544], ["Si", 0.6145, 0.1745, 0.8251], ["Si", 0.7351, 0.3947, 0.7524], ["O", 0.4862, 0.7982, 0.4524], ["Zr", 0.5569, 0.1839, 0.4345], ["Zr", 0.7509, 0.4382, 0.3577], ["O", 0.6797, 0.0958, 0.436], ["O", 0.1874, 0.3924, 0.6276], ["O", 0.1761, 0.0323, 0.868], ["O", 0.0684, 0.0793, 0.7089], ["Zr", 0.59, 0.9516, 0.4988], ["O", 0.3515, 0.0397, 0.4137], ["Zr", 0.4897, 0.5267, 0.3361], ["O", 0.9446, 0.9713, 0.5205], ["O", 0.2374, 0.6179, 0.4161], ["O", 0.9731, 0.4526, 0.2614], ["O", 0.4963, 0.1454, 0.8645], ["Si", 0.365, 0.7302, 0.5711], ["O", 0.0905, 0.3578, 0.3793], ["O", 0.7132, 0.1145, 0.8362], ["Zr", 0.0834, 0.7561, 0.5433], ["H", 0.5524, 0.4794, 0.2093], ["H", 0.7075, 0.1728, 0.2544], ["H", 0.6762, 0.6673, 0.2707], ["H", 0.9081, 0.4824, 0.2576], ["H", 0.758, 0.8049, 0.877], ["H", 0.945, 0.7723, 0.9052], ["H", 0.1163, 0.4475, 0.8086], ["H", 0.6138, 0.7412, 0.851]]}, "structure_after_r2scan": {"lattice_angstrom": [[11.424, 0.0, 0.0], [-5.712, 9.894, 0.0], [0.0, 0.0, 27.661]], "sites_fractional": [["W", 0.1226, 0.7006, 0.0517], ["Se", 0.7885, 0.367, 0.9913], ["Se", 0.788, 0.3668, 0.1123], ["W", 0.2878, 0.0336, 0.0513], ["Se", 0.9553, 0.7005, 0.9919], ["Se", 0.9554, 0.7004, 0.112], ["W", 0.1217, 0.2006, 0.0519], ["Se", 0.7881, 0.8688, 0.992], ["Se", 0.7881, 0.8677, 0.1124], ["W", 0.2883, 0.5337, 0.0517], ["Se", 0.9551, 0.2007, 0.9915], ["Se", 0.9556, 0.2013, 0.1125], ["W", 0.4551, 0.8678, 0.0515], ["Se", 0.1217, 0.5335, 0.9913], ["Se", 0.1221, 0.5341, 0.1122], ["W", 0.4545, 0.3666, 0.0515], ["Se", 0.1207, 0.0338, 0.9913], ["Se", 0.1219, 0.0339, 0.1122], ["W", 0.6213, 0.7021, 0.0516], ["Se", 0.2879, 0.3668, 0.9913], ["Se", 0.2889, 0.3673, 0.1123], ["W", 0.7883, 0.0349, 0.0522], ["Se", 0.4545, 0.7008, 0.9911], ["Se", 0.4547, 0.7012, 0.112], ["W", 0.6213, 0.2005, 0.0516], ["Se", 0.2884, 0.8674, 0.9909], ["Se", 0.2886, 0.8677, 0.1119], ["W", 0.7885, 0.5334, 0.0517], ["Se", 0.4547, 0.2005, 0.9909], ["Se", 0.4537, 0.1992, 0.1116], ["W", 0.9548, 0.8677, 0.052], ["Se", 0.6217, 0.5344, 0.9914], ["Se", 0.6219, 0.536, 0.1109], ["W", 0.9551, 0.3675, 0.0519], ["Se", 0.6222, 0.0344, 0.9912], ["Se", 0.621, 0.0343, 0.1123], ["O", 0.8553, 0.0594, 0.3677], ["Si", 0.0299, 0.9514, 0.8518], ["Zr", 0.8637, 0.2133, 0.4055], ["O", 0.8375, 0.1044, 0.7414], ["Zr", 0.3048, 0.034, 0.494], ["Si", 0.5728, 0.63, 0.5348], ["Si", 0.8438, 0.8761, 0.5608], ["Zr", 0.3395, 0.0518, 0.8283], ["Si", 0.1519, 0.2874, 0.3346], ["Zr", 0.2616, 0.7208, 0.7744], ["O", 0.9135, 0.3594, 0.5541], ["O", 0.4297, 0.6186, 0.5497], ["O", 0.2488, 0.398, 0.454], ["O", 0.361, 0.0185, 0.3223], ["O", 0.1999, 0.9368, 0.5593], ["O", 0.0453, 0.2626, 0.2923], ["O", 0.8971, 0.7696, 0.5778], ["O", 0.1508, 0.1294, 0.6087], ["Zr", 0.8421, 0.1717, 0.583], ["O", 0.877, 0.1753, 0.657], ["O", 0.4085, 0.8377, 0.7198], ["O", 0.3212, 0.9525, 0.6565], ["O", 0.8314, 0.5624, 0.7537], ["O", 0.0085, 0.3935, 0.4526], ["Si", 0.7981, 0.1918, 0.704], ["O", 0.6286, 0.4853, 0.3743], ["O", 0.6673, 0.8811, 0.6858], ["O", 0.5844, 0.5943, 0.2739], ["O", 0.9228, 0.8336, 0.4133], ["O", 0.9304, 0.5719, 0.3839], ["O", 0.854, 0.2966, 0.3398], ["O", 0.1555, 0.8352, 0.3727], ["O", 0.6069, 0.3283, 0.7243], ["O", 0.1292, 0.7586, 0.7317], ["Si", 0.6035, 0.3433, 0.2583], ["Si", 0.4027, 0.7202, 0.4041], ["Si", 0.9197, 0.2906, 0.286], ["O", 0.4878, 0.4804, 0.6525], ["O", 0.2088, 0.587, 0.7079], ["O", 0.226, 0.682, 0.5487], ["O", 0.439, 0.2391, 0.4649], ["O", 0.6655, 0.3119, 0.5152], ["Zr", 0.9465, 0.7634, 0.7488], ["O", 0.7451, 0.444, 0.2839], ["Si", 0.3165, 0.9247, 0.3715], ["Zr", 0.3272, 0.4954, 0.6827], ["O", 0.1882, 0.1327, 0.4878], ["O", 0.5821, 0.2144, 0.3626], ["O", 0.0421, 0.6941, 0.6218], ["O", 0.3446, 0.1869, 0.6778], ["O", 0.8457, 0.3437, 0.7235], ["O", 0.6942, 0.7905, 0.533], ["O", 0.6262, 0.5614, 0.5724], ["Si", 0.6115, 0.4878, 0.624], ["O", 0.4721, 0.6515, 0.373], ["Zr", 0.0187, 0.7353, 0.4228], ["O", 0.3041, 0.3985, 0.3251], ["O", 0.3434, 0.6831, 0.6287], ["Zr", 0.2282, 0.7426, 0.6687], ["O", 0.2936, 0.8646, 0.8205], ["Zr", 0.4817, 0.1319, 0.7137], ["O", 0.4774, 0.3049, 0.2991], ["O", 0.1641, 0.8395, 0.4765], ["O", 0.4682, 0.6475, 0.7213], ["Si", 0.1854, 0.2757, 0.5877], ["O", 0.6615, 0.1578, 0.5869], ["O", 0.9801, 0.1338, 0.4512], ["O", 0.3041, 0.1263, 0.7636], ["Si", 0.9074, 0.7106, 0.6315], ["O", 0.5741, 0.1849, 0.2648], ["O", 0.7822, 0.0596, 0.5243], ["O", 0.5747, 0.372, 0.2046], ["O", 0.9475, 0.6149, 0.4945], ["O", 0.1407, 0.1469, 0.3533], ["Si", 0.2387, 0.1828, 0.7216], ["O", 0.8495, 0.9676, 0.6058], ["Si", 0.5946, 0.2432, 0.5674], ["O", 0.5925, 0.858, 0.779], ["Zr", 0.8675, 0.4157, 0.4954], ["O", 0.3244, 0.3341, 0.5564], ["Zr", 0.2911, 0.0774, 0.6148], ["O", 0.2692, 0.3367, 0.727], ["Zr", 0.8754, 0.9786, 0.688], ["O", 0.7245, 0.3341, 0.8065], ["O", 0.2136, 0.5647, 0.815], ["O", 0.9589, 0.0349, 0.8344], ["O", 0.7676, 0.3363, 0.4268], ["O", 0.3904, 0.835, 0.3726], ["O", 0.4868, 0.0375, 0.4928], ["O", 0.057, 0.2216, 0.5459], ["O", 0.5429, 0.5445, 0.4856], ["O", 0.0207, 0.8418, 0.8117], ["O", 0.4291, 0.1524, 0.5597], ["O", 0.9326, 0.8588, 0.8974], ["O", 0.5187, 0.0952, 0.7807], ["O", 0.4853, 0.8652, 0.5589], ["Si", 0.0413, 0.1146, 0.5025], ["O", 0.7679, 0.5762, 0.6451], ["Si", 0.1557, 0.4441, 0.4268], ["O", 0.94, 0.8205, 0.6733], ["Zr", 0.9859, 0.0211, 0.3937], ["Si", 0.5426, 0.8101, 0.7239], ["Zr", 0.7791, 0.9868, 0.8041], ["O", 0.6389, 0.1201, 0.6914], ["O", 0.715, 0.8281, 0.8628], ["O", 0.8441, 0.8701, 0.7507], ["Si", 0.4865, 0.1666, 0.3148], ["O", 0.6005, 0.343, 0.6103], ["Zr", 0.3774, 0.3631, 0.4886], ["O", 0.8067, 0.167, 0.2546], ["Si", 0.6303, 0.178, 0.8248], ["Si", 0.753, 0.3981, 0.7517], ["O", 0.4878, 0.787, 0.4529], ["Zr", 0.5696, 0.181, 0.4384], ["Zr", 0.7625, 0.4302, 0.3575], ["O", 0.6856, 0.0853, 0.437], ["O", 0.1912, 0.382, 0.6254], ["O", 0.1873, 0.0427, 0.8664], ["O", 0.0824, 0.0789, 0.7096], ["Zr", 0.5944, 0.9406, 0.499], ["O", 0.3649, 0.0288, 0.4169], ["Zr", 0.5, 0.5182, 0.3363], ["O", 0.9534, 0.9583, 0.5188], ["O", 0.2415, 0.6045, 0.4162], ["O", 0.9845, 0.4393, 0.2617], ["O", 0.5161, 0.1575, 0.8647], ["Si", 0.3729, 0.713, 0.5716], ["O", 0.0938, 0.3438, 0.3793], ["O", 0.7207, 0.109, 0.8351], ["Zr", 0.0931, 0.7407, 0.5441], ["H", 0.5862, 0.4595, 0.197], ["H", 0.7167, 0.1557, 0.2542], ["H", 0.6485, 0.6794, 0.26], ["H", 0.9223, 0.4719, 0.2563], ["H", 0.7846, 0.8179, 0.881], ["H", 0.9408, 0.7835, 0.9086], ["H", 0.1956, 0.4741, 0.8092], ["H", 0.6272, 0.7502, 0.8667]]}, "definitions": "The barrier for holes is the channel's valence edge less the insulator's, and that for electrons is the insulator's conduction edge less the channel's. By our own rule, the glass's valence edge passes over one filled level for every 20 anions, which in oxides usually puts it 0.2 to 0.7 eV under the highest, and with nitrogen can put it further. Its conduction edge passes over up to as many empty levels that are spread over fewer than ten atoms.", "run_times": ["r²SCAN and HSE06 on the channel in our DFT code, 2 runs (3 to 12 atoms): 24 to 45 s each on 16 vCPUs (AMD EPYC, Intel Xeon).", "melt, quench and vibrations of the glass with PET-MAD, 6 runs (108 atoms): 3,154 to 3,234 s each on 4 vCPUs (AMD EPYC).", "r²SCAN relaxation of the glass in our DFT code, 6 runs (108 atoms): 109 to 678 s each on 16 vCPUs (AMD EPYC, Intel Xeon).", "levels of the glass in our DFT code, once with HSE06 and twice with dielectric-dependent PBE0, 6 runs (108 atoms): 219 to 726 s each on 16 vCPUs (AMD EPYC, Intel Xeon).", "melt and quench of the film with PET-MAD, 16 runs (138 atoms): 2,340 to 4,537 s each on 4 vCPUs (AMD EPYC).", "relaxation of the sheet on the film with PET-MAD and D3, 16 runs (174 atoms): 453 to 1,020 s each on 4 vCPUs (AMD EPYC).", "r²SCAN+rVV10 relaxation of the stack in our DFT code, 15 runs (174 atoms): 90 to 253 s each on 16 vCPUs (AMD EPYC, Intel Xeon).", "r²SCAN+rVV10 relaxation of the stack in our DFT code, with no result as it stopped with an error, 2 runs: 234 to 244 s each on 16 vCPUs (AMD EPYC)."]}